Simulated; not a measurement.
{"formula": "MgTeO4", "space_group": "P2/c", "property": "point defect", "of": {"defect": "Sb on Te's site"}, "method": {"name": "r²SCAN supercell at one k-point, searched from several starting structures in PBEsol, corrected for its size, and set against HSE06's band edges", "program": "VASP 6.6.1, with our DFT code for the band edges and the permittivity, and pydefect 0.10.1 for the correction", "known_error": "Twenty-four acceptors' levels were 0.26 eV from measured ones on average, and mostly too deep, and localised holes were up to 0.8 eV too deep; formation energies were 0.5 eV off for Schottky and Frenkel pairs, nearly all in halides, and a like calculation of neutral oxygen vacancies was 0.8 eV off."}, "notes": ["Charges from +1 to −1 were calculated, in a supercell of 96 atoms whose images lie 10.9 Å apart. There, at one mean-value k-point, away from Γ, VASP relaxed eleven defect structures with PBEsol, and then, with r²SCAN, the best at each charge that the defect held. A relaxation stops, often at its first step in the second functional, once it is predicted to gain under 4 meV more in the first or 8 meV in the second, and that gain is counted. One that runs out of steps may have up to 50 meV left. The size correction (after Kumagai and Oba) uses a static permittivity of 8.5 to 11.0 by axis.", "The remaining notes are on the crystal's structure and ground state.", "The gap in r²SCAN is typically 20 to 30% too narrow, by our tests."], "caution": "Some of these results are doubtful; see the notes after them.", "structure": {"cell": {"a": 4.689, "b": 5.599, "c": 5.038, "beta": 93.11}, "sites": [["Mg", "2e", 0, 0.1525, 0.25], ["Te", "2f", 0.5, 0.6662, 0.25], ["O", "4g", 0.24, 0.1229, 0.5949], ["O", "4g", 0.2818, 0.395, 0.0665]], "relaxed_in": "r²SCAN", "starting_structure": "a calculated one from the Materials Project"}, "values": {"host_band_gap_eV": 3.62, "stable_charges": [0, -1], "further_charges_may_be_stable": true, "transition_levels": [{"charges": "0/-1", "above_valence_band_eV": 1.67, "below_conduction_band_eV": 1.95, "kind": "hole localised at the defect"}], "formation_energy_with_fermi_level_at_valence_band_top_eV": {"0": 1.57, "-1": 3.24}, "formation_energy_with_fermi_level_in_mid_gap_eV": 1.43, "growth_for_these_energies": {"chemical_potentials_from_elements_at_0_K_eV": {"Sb": -3.16, "Te": -1.35}, "in_equilibrium_with": ["solid MgSb₂O₆ from the Materials Project", "solid Mg₃TeO₆ from the Materials Project", "solid Mg₂Te₃O₈ from the Materials Project"]}, "unpaired_electrons": {"0": 1, "-1": 0}, "capture_of_a_carrier": {"charge_before": 0, "captures": "electron", "zero_phonon_line_eV": 1.95, "relaxation_energy_eV": 1.09, "mean_phonon_energy_meV": 58, "huang_rhys_factor": 18.7, "classical_barrier_to_nonradiative_capture_eV": 0.17, "emission_peak_if_radiative_eV": 0.86, "emission_width_at_300_K_eV": 0.66}}, "ground_state": {"method": "r²SCAN", "program": "our DFT code", "energy_above_hull_meV_per_atom": 0, "magnetic_order": "none"}, "notes_on_the_results": {"notes": ["Aligned by the mean electrostatic potential, HSE06's valence-band top lies 0.88 eV below r²SCAN's, and its conduction-band bottom 0.30 eV above r²SCAN's, whose gap is 2.43 eV with the supercell's settings. These values leave out spin–orbit coupling, which hardly changes the ground state's gap. Unless it is said below, a deep level stays put while those edges move, so its depth changes by that edge's shift.", "At the level (0/−1) the hole is localised on a single O (one with 2 Mg and 1 Sb neighbours). Its energy is taken from the orbital that it empties, in the distorted cell with that orbital filled, since r²SCAN would spread it out, and moves with the valence-band top from r²SCAN to HSE06. It isn't known whether the defect can turn positive, since no starting structure put a second hole into the first one's distortion.", "At a charge of −1, it has 6 O at 1.88 to 2.08 Å, where Te had 6 O at 1.84 to 2.03 Å. At a charge of 0 the defect has the localised hole. 80% of its orbital is on one O, with 7% on another O nearby. The first O's bond to Sb, of 1.88 Å, lengthens by 0.13 Å, and its 2 bonds to Mg, of 1.97 to 2.01 Å, lengthen by 0.10 Å.", "By these energies the crystal can't form from O₂ at 1000 K and 1 bar (−1.10 eV for O), so the growth that needs the least of that gas is taken, whether or not it is the best.", "At a charge of 0 the defect can capture an electron from the conduction-band bottom, which frees 1.95 eV. The atoms then move, by 2.2 amu^½ Å in mass-weighted distance, and give 1.09 eV to phonons, so the emission peaks at 0.86 eV. Of that relaxation, 0.32 eV is the correction for the cell's size, mostly for the ions' polarisation beyond it. The motion and its forces are only those within the cell. By the forces that set off that motion, the phonons' mean energy is 58 meV, and so the Huang–Rhys factor is 19. That makes the band 0.59 eV wide at half its height in the cold, and 0.66 eV at 300 K. The two states' parabolas cross 0.17 eV up, which is the classical barrier to capture without light. Any error in HSE06's gap passes into these energies. Stiff modes rule the phonons' mean energy, so the Huang–Rhys factor is a lower bound. In our tests in GaN, this method's emission peaks were 0.15 to 0.9 eV too low.", "At a charge of +1, r²SCAN's own state would be stable. It is left out, since this method can't put a further hole's energy on the same footing as the trapped first one's, so the defect may well turn positive.", "These further numbers aren't settled. A state at a charge of +1 isn't counted, since this method can't put a further, loosely held hole on the same footing as the trapped first one. If it is counted, then by r²SCAN's own states, at +1, 0 and −1, without the trapped one, (+1/0) lies 0.81 eV above the valence-band top.", "By this method a hole also traps itself in the perfect crystal, by 0.70 eV, so no more than the rest of its depth binds it to the defect.", "With the Fermi level less than 0.38 eV below the conduction-band bottom its energy is below zero, so it would form until it had pushed the Fermi level back.", "Only the nearest neighbours are listed, so longer bonds may be left out. HSE06 often makes so wide a gap too narrow, by a few tenths of an eV or, in the widest, by over 2 eV, so levels may lie further from one edge or both than is given, and one just inside the true gap may be missed. The edges' error also passes into the formation energies of charged states, and of those with a shallow or localised carrier."]}, "run_times": {"this_property": ["Our DFT code, r²SCAN single point (12 atoms, 72 k-points): 8 s on 4 vCPUs (Intel Xeon Platinum 8488C).", "Our DFT code, HSE06 single point with band energies (12 atoms, 72 k-points, bands at 1 k-point): 50 s on 16 vCPUs (Intel Xeon).", "Our DFT code, r²SCAN single point with band energies (12 atoms, 160 k-points, bands at 4 k-points): 12 s on 4 vCPUs (Intel Xeon).", "Our DFT code, r²SCAN DFPT Γ-point phonons, permittivity and Born charges with their ground state (12 atoms, 108 k-points, further k-points of its own for the field's response): 76 s on 4 vCPUs (AMD EPYC).", "pydefect, finite-size charge corrections, 18 runs: 2 to 3 s each on 4 vCPUs, summing to 41 s.", "Its runs, timed or not, include those on the perfect crystal, and any on an element, but not those behind its hull of competing phases."]}}